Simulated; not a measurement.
{"series": "Substitutional S at the 30° Shockley partial in diamond-cubic elements", "what_changes": "the host", "about": "These values are gathered from the members' own records, and the series may have further members that aren't given here. A pair of members is compared in the methods that have both. The methods disagree on it if two put it in opposite orders, each by more than any stated margin, and it's otherwise too close to tell if one is within that margin. Signs are counted likewise. A percentage is null where the mean size is within the margin. Agreement between methods doesn't show that they're right.", "quantities": [{"quantity": "the binding energy at the best place found, with the Fermi level at mid-gap unless a note says otherwise, in eV (positive for attraction)", "methods_and_checks": ["Plane-wave PAW DFT, on periodic arrays of dislocations 1 to 4 nm apart. r²SCAN relaxed the structures, and the other methods are single points. This kind of calculation missed its small check against measurements. In Si, r²SCAN binds neutral O 44% and neutral B 90% more strongly than measured, and neutral Au 53% more weakly, though measurements average over sites. A weaker check of sites, mostly against images of nitride alloys, passed with 9 of 10: in eight cases in GaN, AlN and diamond (four from one experiment) r²SCAN puts the solute on the observed side of the core, as its size alone would, and in GaN it picks the dislocation that gathers more Al, but not the one that gathers more Mg. Binding energies in other hosts, and the charge levels, are unchecked."], "members": [{"member": "diamond", "note": "Its charge is 0 at the core and +1 in the perfect crystal.", "r²SCAN": 3.82, "HSE06": 3.78, "dielectric-dependent r²SCAN hybrid": 3.8}, {"member": "Si", "note": "Its charge is 0 at the core and +1 in the perfect crystal.", "r²SCAN": 1.08, "HSE06": 1.07, "dielectric-dependent r²SCAN hybrid": 1.12}, {"member": "Ge", "note": "Its charge is 0 at the core and +1 in the perfect crystal. Its record lists doubts.", "r²SCAN": 1.16, "HSE06": 1.23, "dielectric-dependent r²SCAN hybrid": 1.2}], "agreement": {"margin": 0.03, "all methods": {"on_each_member's_sign": {"agree": 3, "disagree": 0}, "on_each_pair's_order": {"agree": 3, "disagree": 0}}, "HSE06 against r²SCAN": {"on_each_member's_sign": {"agree": 3, "disagree": 0}, "on_each_pair's_order": {"agree": 3, "disagree": 0}, "mean_difference": 0.00667, "mean_absolute_difference_as_percent_of_the_mean_size": 2.0, "mean_absolute_difference_in_changes_between_members_as_percent_of_their_mean_size": 4.0}, "dielectric-dependent r²SCAN hybrid against r²SCAN": {"on_each_member's_sign": {"agree": 3, "disagree": 0}, "on_each_pair's_order": {"agree": 3, "disagree": 0}, "mean_difference": 0.02, "mean_absolute_difference_as_percent_of_the_mean_size": 1.7, "mean_absolute_difference_in_changes_between_members_as_percent_of_their_mean_size": 2.2}}}]}